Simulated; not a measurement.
{"material": "amorphous Ta₇₂Si₁₇Ba₁₁ oxide", "family": "optical oxide films and glasses", "design": {"base": "Ta", "second": "Ba", "second_percent": 11, "third": "Si", "third_percent": 17, "fourth": null, "fourth_percent": 0}, "nominal_atomic_percent": {"Ba": 3.38, "O": 69.23, "Si": 5.23, "Ta": 22.15}, "method": "One cell of this glass, which learned potentials quenched from the melt and DFT then relaxed. One cell's values scatter about the glass's. Springs kept the hot anions from pairing. So fast a quench leaves more disorder than a real glass has, and the composition may really crystallise or unmix. VASP then calculated the cells in r²SCAN+rVV10 at one k-point, without spin. A cell counts as relaxed if no force is over 0.15 eV/Å. A learned potential proposes how the ions follow a strain or a field, and directions in which it slides are pinned. That can leave one cell's modulus a fifth too high. The moduli are Voigt's averages, an upper bound. Neighbours are counted within 1.32 times the cation's usual distance to its three nearest anions, and their means are over the cations. The mean bond length averages each kind of bond's median. The formation energy is from the elements' crystals and molecules, whose runs had their own cutoff and k-meshes, with no correction. The electrons' responses are plain r²SCAN's. The spectrum is of independent electrons on a finer mesh, with the empty bands raised by HSE06's shift. Tauc's line is fitted where α is 30,000 to 200,000 per cm, and no gap is given where it ends well below the cells' lowest transitions. The index is at 633 nm, from ε∞ in a finite field, with that spectrum's dispersion.", "check_against_measurements": {"summary": "Against measurements on dense films and bulk glasses of oxides and oxynitrides, this method's mean error, and its root-mean-square error in a change, were: density 1% low and 5% (45 cases); Young's modulus 18% low and 21% (29 cases); index 1% high and 3% (34 cases); dielectric constant κ 3% low and 37% (76 cases); Tauc gap 13% low and 23% (31 cases, and 1 with no value). Over amorphous materials of all sorts, they were 1% high and 2% for 50 bond lengths, and 1% high and 13% for 53 coordination numbers. No formation energy or thermal conductivity was compared.", "properties": {"density": {"bar": "met", "least_change_taken_as_resolved": "12%"}, "Young's modulus": {"bar": "missed, with an error in a change of 21% (23% among films), against a bar of 11% and 64% for predicting no change", "least_change_taken_as_resolved": "26%"}, "refractive index": {"bar": "missed, with an error in a change of 4.1% among films, against a bar of 3.5% and 19% for predicting no change", "least_change_taken_as_resolved": "7%"}, "dielectric constant κ": {"bar": "missed, with an error in a change of 37% (45% among films), against a bar of 15% and 90% for predicting no change", "least_change_taken_as_resolved": "57%"}, "Tauc gap": {"bar": "missed, with an error in a change of 23%, against a bar of 9% and 39% for predicting no change", "least_change_taken_as_resolved": "26%"}, "mean bond length": {"bar": "missed, with an error in a change of 2.7% among films, against a bar of 2% and 22% for predicting no change", "least_change_taken_as_resolved": "4%"}, "mean coordination number": {"bar": "missed, with an error in a change of 13% (15% among films), against a bar of 10% and 69% for predicting no change", "least_change_taken_as_resolved": "17%"}}}, "atoms_in_the_cell": {"Ba": 3, "O": 70, "Si": 6, "Ta": 22}, "density_g_per_cm3": 6.461, "youngs_modulus_gpa": 76.893, "mean_coordination": 5.419, "mean_bond_length_angstrom": 2.028, "formation_energy_ev_per_atom": -3.042, "static_dielectric_constant": 12.925, "refractive_index": 1.943, "tauc_gap_ev": 4.822, "bulk_modulus_gpa": 60.196, "shear_modulus_gpa": 29.871, "electronic_dielectric_constant": 3.645, "hse06_gap_between_levels_at_gamma_ev": 4.617, "failures": [], "structure_from_the_learned_potential": {"cubic_cell_side_angstrom": 11.382, "positions_angstrom": {"Ba": [[10.459, 0.643, 2.889], [8.902, 0.855, 9.509], [3.437, 10.674, 2.283]], "O": [[6.272, 2.899, 1.649], [10.609, 7.05, 2.362], [10.193, 1.888, 0.647], [4.178, 6.556, 0.35], [5.739, 4.256, 7.118], [6.254, 0.014, 1.265], [10.199, 4.849, 4.161], [3.971, 8.588, 7.768], [8.645, 7.135, 4.374], [2.66, 10.639, 7.224], [11.285, 10.171, 5.53], [10.992, 2.573, 9.47], [9.133, 0.21, 5.395], [2.119, 9.244, 10.775], [0.772, 10.546, 1.561], [7.585, 6.722, 6.85], [2.254, 2.782, 8.391], [0.042, 11.324, 10.115], [0.562, 0.767, 7.468], [5.09, 10.956, 6.58], [8.185, 4.582, 2.49], [8.841, 2.54, 4.123], [3.37, 3.918, 0.647], [9.388, 10.172, 8.027], [0.403, 3.505, 6.145], [7.687, 4.559, 5.119], [6.76, 8.313, 10.145], [2.718, 10.258, 4.813], [3.331, 2.67, 6.044], [3.746, 7.204, 3.182], [10.487, 8.67, 11.078], [1.771, 6.18, 1.304], [2.597, 0.243, 9.548], [6.223, 0.33, 10.207], [6.232, 1.748, 5.525], [1.469, 8.689, 8.307], [4.594, 9.807, 10.007], [5.718, 5.439, 2.35], [1.404, 1.228, 4.653], [8.352, 7.36, 0.757], [2.206, 2.227, 2.323], [1.279, 5.722, 4.343], [3.995, 1.439, 0.472], [10.035, 7.982, 6.523], [9.148, 7.293, 8.955], [3.531, 4.312, 3.989], [2.765, 6.621, 9.363], [8.207, 10.074, 11.02], [1.094, 4.709, 10.625], [1.492, 2.162, 11.178], [2.919, 7.659, 5.74], [7.342, 0.682, 7.378], [11.354, 4.137, 1.715], [4.244, 1.244, 3.772], [7.646, 4.746, 8.975], [6.978, 5.006, 0.18], [5.451, 6.306, 5.143], [9.389, 4.283, 10.845], [9.22, 9.539, 2.779], [0.823, 6.227, 7.104], [9.676, 5.43, 6.99], [3.338, 5.309, 6.701], [6.776, 7.774, 2.995], [8.548, 2.99, 7.062], [7.715, 9.188, 5.798], [5.332, 8.886, 4.89], [7.226, 2.646, 10.59], [3.897, 4.373, 9.44], [5.305, 8.962, 1.137], [4.969, 1.918, 7.959]], "Si": [[7.817, 4.166, 10.467], [2.729, 2.461, 0.819], [5.793, 0.958, 6.958], [9.18, 6.944, 7.385], [6.767, 4.437, 1.686], [8.738, 4.174, 3.951]], "Ta": [[3.626, 5.976, 4.862], [0.459, 9.944, 11.253], [10.988, 3.347, 11.29], [2.823, 5.343, 10.838], [7.496, 4.67, 7.068], [5.027, 7.154, 1.863], [2.993, 2.407, 4.199], [5.903, 1.539, 0.3], [3.916, 3.549, 7.709], [11.313, 5.123, 5.809], [8.852, 7.819, 2.598], [1.326, 11.264, 5.965], [2.96, 9.846, 9.107], [9.451, 9.823, 6.306], [2.329, 7.178, 7.654], [8.088, 1.722, 5.767], [8.643, 8.26, 10.54], [6.871, 7.66, 4.981], [6.181, 9.923, 11.049], [0.531, 5.716, 2.51], [1.163, 1.518, 9.15], [3.982, 9.51, 6.019]]}}, "structure_relaxed_by_dft": {"cubic_cell_side_angstrom": 11.345, "positions_angstrom": {"Ba": [[10.462, 0.669, 2.872], [8.881, 0.853, 9.503], [3.471, 10.59, 2.266]], "O": [[6.222, 2.877, 1.65], [10.588, 7.059, 2.33], [10.123, 1.911, 0.636], [4.192, 6.523, 0.341], [5.683, 4.236, 7.054], [6.207, 0.026, 1.239], [10.173, 4.846, 4.129], [3.946, 8.533, 7.743], [8.629, 7.13, 4.328], [2.643, 10.575, 7.193], [11.25, 10.058, 5.586], [10.92, 2.58, 9.425], [9.205, 0.229, 5.531], [2.177, 9.235, 10.788], [0.797, 10.516, 1.581], [7.579, 6.718, 6.827], [2.209, 2.8, 8.37], [0.047, 11.282, 10.098], [0.538, 0.744, 7.452], [5.077, 10.892, 6.617], [8.161, 4.548, 2.454], [8.815, 2.525, 4.118], [3.356, 3.898, 0.65], [9.27, 9.945, 8.186], [0.455, 3.477, 6.063], [7.652, 4.57, 5.075], [6.818, 8.366, 9.965], [2.708, 10.218, 4.782], [3.295, 2.626, 6.041], [3.711, 7.196, 3.158], [10.516, 8.609, 11.046], [1.77, 6.195, 1.259], [2.61, 0.267, 9.484], [6.223, 0.346, 10.141], [6.2, 1.719, 5.533], [1.439, 8.665, 8.332], [4.609, 9.786, 9.951], [5.677, 5.407, 2.389], [1.351, 1.199, 4.62], [8.322, 7.376, 0.69], [2.16, 2.229, 2.323], [1.296, 5.745, 4.323], [3.942, 1.408, 0.46], [10.022, 7.936, 6.496], [9.203, 7.16, 8.94], [3.494, 4.289, 3.987], [2.754, 6.598, 9.341], [8.224, 10.073, 11.024], [1.076, 4.692, 10.59], [1.453, 2.151, 11.144], [2.888, 7.64, 5.718], [7.329, 0.653, 7.384], [11.328, 4.148, 1.701], [4.208, 1.219, 3.762], [7.571, 4.777, 8.932], [6.902, 5.014, 0.187], [5.439, 6.302, 5.146], [9.328, 4.329, 10.807], [9.179, 9.556, 2.732], [0.792, 6.209, 7.099], [9.643, 5.368, 6.926], [3.308, 5.293, 6.681], [6.76, 7.747, 2.962], [8.49, 2.994, 7.052], [7.72, 9.173, 5.798], [5.34, 8.881, 4.85], [7.194, 2.663, 10.541], [3.893, 4.349, 9.426], [5.346, 8.91, 1.084], [4.947, 1.91, 7.969]], "Si": [[7.753, 4.196, 10.423], [2.694, 2.445, 0.816], [5.775, 0.939, 6.973], [9.188, 6.88, 7.36], [6.719, 4.415, 1.69], [8.713, 4.16, 3.921]], "Ta": [[3.606, 5.962, 4.839], [0.491, 9.905, 11.235], [10.923, 3.378, 11.234], [2.815, 5.336, 10.818], [7.44, 4.67, 7.024], [5.03, 7.129, 1.864], [2.946, 2.377, 4.195], [5.855, 1.554, 0.272], [3.888, 3.537, 7.693], [11.3, 5.103, 5.768], [8.825, 7.831, 2.537], [1.303, 11.201, 5.946], [2.965, 9.819, 9.086], [9.417, 9.777, 6.412], [2.304, 7.164, 7.635], [8.069, 1.706, 5.77], [8.684, 8.271, 10.429], [6.872, 7.643, 4.964], [6.216, 9.904, 10.978], [0.543, 5.729, 2.491], [1.139, 1.516, 9.128], [3.971, 9.469, 5.994]]}}, "run_times": ["melt and quench on the learned potential PET-MAD-S 1.6 (with VASP's single points, to correct its pressure), 6 runs (98 to 101 atoms): 6,526 to 12,506 s each on 4 vCPUs (AMD EPYC).", "r²SCAN+rVV10 relaxation in VASP, 6 runs (98 to 101 atoms): 484 to 3,334 s each on 16 vCPUs (AMD EPYC).", "r²SCAN response to a field in VASP, 4 runs (98 to 101 atoms): 1,984 to 3,487 s each on 16 vCPUs (AMD EPYC).", "r²SCAN response to a field in VASP (again, by damped steps, as the Born charges had missed their sum rule) (98 atoms): 5,120 s on 16 vCPUs (AMD EPYC).", "r²SCAN+rVV10 force constants in VASP, 4 runs (98 to 101 atoms): 540 to 786 s each on 16 vCPUs (AMD EPYC, Intel Xeon).", "r²SCAN+rVV10 elastic constants in VASP, 6 runs (98 to 101 atoms): 887 to 2,064 s each on 16 vCPUs (AMD EPYC, Intel Xeon).", "HSE06 levels in VASP, 4 runs (98 to 101 atoms): 216 to 455 s each on 16 vCPUs (AMD EPYC, Intel Xeon).", "r²SCAN optical spectrum in VASP, 4 runs (98 to 101 atoms): 561 to 1,058 s each on 16 vCPUs (AMD EPYC, Intel Xeon)."]}